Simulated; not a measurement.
{"material": "Pm-3m Ni₃Si(100) on Fm-3m NbN(100)", "family": "joints between two conductors", "design": {"substrate": "NbN", "film": "Ni3Si", "fit": 1}, "method": "One abrupt interface between two stoichiometric slabs in vacuum, at 0 K, with the film strained to the substrate. Indices are on the axes of each space group's standard setting. Each crystal was relaxed beforehand in r²SCAN+rVV10 in VASP. The learned potential PET-MAD ranked its faces and endings, and with D3 chose the arrangement, and but for magnetic metals and some other magnets set the film's thinning and inner displacements and each slab's far face, which DFT holds as they are. r²SCAN+rVV10 in our DFT code (PAW, 480 eV, dipole correction) relaxed up to 6 Å on each side of the interface, and the same atoms of each slab alone, for up to three pairs of endings. The values are those of the pair with the highest work of separation less the cost of its two cuts, which is the potential's less what the bare slabs gain in DFT.", "check_against_measurements": {"summary": "The works were compared with published values for 30 pairs. The 6 pairs of solid elements, whose values rest on estimated surface energies, were 0.27 J/m² off (root mean square), but the 24 of a metal on a carbide, nitride or boride, mostly measured as liquid drops and then raised by 28% (the median by which the solid metals' calculated surface energies exceed their liquids' measured surface tensions), were 1.3 J/m² too high on average, and their differences hardly beat predicting none (1.15 against 1.26 J/m²). The work functions of 41 faces, nearly all of elements, were 0.31 eV off, and 0.11 eV too low on average. Works between other compounds, and the distance, are unchecked. About a fifth of the library was added after this comparison: most of its magnets, ordered alloys and semimetals, every crystal of over 24 atoms, and those with Pr, Nd or a noble gas.", "properties": {"work of separation": {"bar": "missed, with an error in a change of 1.18 J/m², against a bar of 0.45 and 1.44 for predicting no change", "least_change_taken_as_resolved": "1.45 J/m²"}, "contact potential": {"bar": "missed, with an error in a change of 0.41 eV, against a bar of 0.30 and 0.82 for predicting no change", "least_change_taken_as_resolved": "0.45 eV"}}}, "warnings": ["Nothing tests how far the two crystals would react in time, or whether this interface could be grown. Other faces, endings or oxygen contents can give very different values."], "substrate": {"formula": "NbN", "space_group": "Fm-3m", "lattice_lengths_A": [4.404, 4.404, 4.404], "face": "(100)", "cells_in_the_ending": 1, "outer_planes_before_relaxing": "NbN, NbN at 2.2 Å", "on_the_relaxed_bare_face": "each element's outermost atom lies at a depth of 0.0 Å for N and 0.3 Å for Nb", "bare_work_function_eV": 2.98}, "film": {"formula": "Ni3Si", "space_group": "Pm-3m", "lattice_lengths_A": [3.458, 3.458, 3.458], "face": "(100)", "cells_in_the_ending": 1, "outer_planes_before_relaxing": "Ni₂, NiSi at 1.7 Å", "on_the_relaxed_bare_face": "each element's outermost atom lies at a depth of 0.0 Å for Ni and 1.6 Å for Si", "note": "The lattice lengths are the unstrained crystal's, and the bare levels the strained film's.", "bare_work_function_eV": 5.03}, "fit": "4 cells of Ni₃Si(100) on 5 of NbN(100), with [001] along [01-3], in 48.5 Å² and 124 atoms; the film is strained by +0.7% and +0.7% in the plane and −0.6% along its normal", "values": {"work_of_separation_J_per_m2": 3.42, "shortest_distance_across_A": 2.02, "contact_potential_eV": 2.05}, "standard_errors": {}, "definitions": {"work_of_separation_J_per_m2": "The energy to part the interface into two relaxed slabs, with the film still strained.", "shortest_distance_across_A": "The shortest distance between an atom of the substrate and one of the film.", "contact_potential_eV": "The film's work function less the substrate's, on the bare faces that join."}, "search": ["the learned potential PET-MAD, with D3's dispersion, relaxed 32 placings of 2 pairs of endings, and has a work of separation of 3.34 J/m² for this one", "NbN ends, before relaxing and in one cell of its face, in NbN, NbN at 2.2 Å", "Ni₃Si ends, before relaxing and in one cell of its face, in Ni₂, NiSi at 1.7 Å"], "other_endings": ["in the same DFT with Ni₃Si ending in NiSi, Ni₂ at 1.7 Å, which ranks 1.13 J/m² behind: contact potential +1.47 eV and work of separation 2.27 J/m², with a bare work function of 4.45 eV for Ni₃Si and Ni–N nearest across (its joined cell's furthest atom, of Ni, moved 0.49 Å)"], "bonding": "shortest distance across 2.02 Å (Ni–N, the film's atom first); contacts within 1.17 times their covalent radii and 0.7 Å of both atoms' shortest: Ni–N 8.2 per nm² at 2.02–2.03 Å, Ni–Nb 16.5 per nm² at 2.31–2.64 Å", "structure": {"cell_A": [[3.114, 6.229, 0.0], [-6.229, 3.114, 0.0], [0.0, 0.0, 40.32]], "symbols": "Nb N Nb N Nb N Nb N Nb N Nb N Nb N Nb N Nb N Nb N Nb N Nb N Nb N Nb N Nb N Nb N Nb N Nb N Nb N Nb N Nb N Nb N Nb N Nb N Nb N Nb N Nb N Nb N Nb N Nb N Ni Si Ni Ni Ni Si Ni Ni Ni Si Ni Ni Ni Si Ni Ni Ni Si Ni Ni Ni Si Ni Ni Ni Si Ni Ni Ni Si Ni Ni Ni Si Ni Ni Ni Si Ni Ni Ni Si Ni Ni Ni Si Ni Ni Ni Si Ni Ni Ni Si Ni Ni Ni Si Ni Ni Ni Si Ni Ni", "substrate_atoms": 60, "positions_from_the_learned_potential_A": [[-1.55, 4.67, 7.71], [-3.11, 3.12, 7.43], [-3.11, 3.12, 9.63], [-1.56, 4.67, 9.82], [-1.56, 4.67, 11.98], [-3.11, 3.11, 11.98], [-3.06, 3.26, 14.29], [-1.46, 4.75, 14.09], [-1.59, 4.68, 16.29], [-3.14, 3.08, 16.54], [-3.18, 3.12, 18.79], [-1.56, 4.65, 18.55], [-1.55, 7.79, 7.71], [-3.11, 6.23, 7.43], [-3.11, 6.23, 9.63], [-1.56, 7.79, 9.82], [-1.56, 7.79, 11.98], [-3.11, 6.23, 11.98], [-3.11, 6.19, 14.31], [-1.54, 7.84, 14.1], [-1.61, 7.75, 16.29], [-3.14, 6.23, 16.58], [-3.13, 6.17, 18.81], [-1.59, 7.78, 18.56], [-4.67, 4.67, 7.71], [-6.22, 3.12, 7.43], [-6.23, 3.12, 9.63], [-4.67, 4.67, 9.82], [-4.67, 4.67, 11.98], [-6.23, 3.11, 11.98], [3.02, 6.27, 14.3], [-4.73, 4.68, 14.06], [-4.66, 4.69, 16.28], [-6.2, 3.13, 16.57], [0.0, 0.08, 18.8], [-4.67, 4.68, 18.39], [1.56, 4.67, 7.71], [0.01, 3.12, 7.43], [0.0, 3.12, 9.63], [1.56, 4.67, 9.82], [1.56, 4.67, 11.98], [0.0, 3.11, 11.98], [-0.04, 3.11, 14.32], [1.56, 4.62, 14.09], [1.6, 4.71, 16.29], [0.0, 3.15, 16.56], [0.06, 3.13, 18.8], [1.59, 4.7, 18.55], [-1.55, 1.56, 7.71], [0.01, 6.23, 7.43], [0.0, 6.23, 9.63], [-1.56, 1.56, 9.82], [-1.56, 1.56, 11.98], [0.0, 6.23, 11.98], [0.09, 6.26, 14.33], [-1.61, 1.64, 14.09], [-1.55, 1.56, 16.29], [-0.01, 6.23, 16.57], [-0.0, 6.24, 18.75], [-1.57, 1.6, 18.54], [-0.0, 6.23, 32.89], [-2.34, 5.46, 32.76], [-1.56, 7.01, 31.15], [-0.78, 4.68, 31.15], [-0.0, 6.23, 29.43], [-2.34, 5.45, 29.42], [-1.56, 7.01, 27.73], [-0.78, 4.67, 27.73], [-0.0, 6.23, 26.01], [-2.34, 5.45, 26.01], [-1.56, 6.98, 24.28], [-0.75, 4.68, 24.28], [-0.0, 6.23, 22.32], [-2.23, 5.39, 22.66], [-1.38, 7.5, 20.55], [-1.27, 4.85, 20.55], [-1.56, 3.12, 32.89], [-3.89, 2.34, 32.76], [-3.12, 3.9, 31.15], [-2.34, 1.56, 31.15], [-1.56, 3.12, 29.43], [-3.89, 2.34, 29.42], [-3.12, 3.9, 27.73], [-2.34, 1.56, 27.73], [-1.56, 3.12, 26.01], [-3.9, 2.34, 26.01], [-3.1, 3.89, 24.3], [-2.37, 1.56, 24.28], [-1.56, 3.12, 22.55], [-3.95, 2.24, 22.65], [-3.3, 3.63, 21.05], [-1.85, 1.38, 20.54], [-3.12, 7.79, 32.89], [0.78, 3.9, 32.76], [1.55, 5.46, 31.15], [-3.9, 6.23, 31.15], [-3.12, 7.79, 29.43], [0.78, 3.9, 29.42], [1.55, 5.45, 27.73], [-3.9, 6.23, 27.73], [-3.12, 7.79, 26.01], [0.78, 3.9, 26.01], [1.55, 5.49, 24.28], [-3.89, 6.25, 24.3], [-3.12, 7.79, 22.55], [0.83, 4.0, 22.65], [1.38, 4.97, 20.55], [-3.63, 6.05, 21.06], [-4.67, 4.68, 32.89], [-0.78, 0.79, 32.76], [-0.0, 2.34, 31.15], [-5.45, 3.12, 31.15], [-4.68, 4.68, 29.43], [-0.78, 0.78, 29.42], [-0.0, 2.34, 27.73], [-5.45, 3.12, 27.73], [-4.67, 4.67, 26.01], [-0.78, 0.78, 26.01], [-0.02, 2.34, 24.3], [-5.46, 3.1, 24.31], [-4.68, 4.67, 22.68], [-0.89, 0.84, 22.66], [0.18, 2.61, 21.05], [-5.72, 3.3, 21.06]], "relaxed_positions_A": [[-1.55, 4.67, 7.71], [-3.11, 3.12, 7.43], [-3.11, 3.12, 9.63], [-1.56, 4.67, 9.82], [-1.56, 4.67, 11.98], [-3.11, 3.11, 11.98], [-3.09, 3.3, 14.19], [-1.36, 4.7, 14.09], [-1.59, 4.62, 16.28], [-3.13, 3.07, 16.47], [-3.14, 3.12, 18.82], [-1.56, 4.67, 18.56], [-1.55, 7.79, 7.71], [-3.11, 6.23, 7.43], [-3.11, 6.23, 9.63], [-1.56, 7.79, 9.82], [-1.56, 7.79, 11.98], [-3.11, 6.23, 11.98], [-3.1, 6.03, 14.21], [-1.54, 7.78, 14.17], [-1.62, 7.8, 16.28], [-3.1, 6.26, 16.5], [-3.12, 6.18, 18.83], [-1.56, 7.77, 18.56], [-4.67, 4.67, 7.71], [-6.22, 3.12, 7.43], [-6.23, 3.12, 9.63], [-4.67, 4.67, 9.82], [-4.67, 4.67, 11.98], [-6.23, 3.11, 11.98], [2.94, 6.21, 14.22], [-4.83, 4.62, 14.07], [-4.63, 4.73, 16.29], [-6.2, 3.12, 16.52], [0.02, 0.03, 18.82], [-4.65, 4.67, 18.41], [1.56, 4.67, 7.71], [0.01, 3.12, 7.43], [0.0, 3.12, 9.63], [1.56, 4.67, 9.82], [1.56, 4.67, 11.98], [0.0, 3.11, 11.98], [-0.0, 3.08, 14.44], [1.6, 4.47, 14.08], [1.53, 4.71, 16.28], [0.01, 3.14, 16.63], [0.05, 3.1, 18.85], [1.58, 4.69, 18.56], [-1.55, 1.56, 7.71], [0.01, 6.23, 7.43], [0.0, 6.23, 9.63], [-1.56, 1.56, 9.82], [-1.56, 1.56, 11.98], [0.0, 6.23, 11.98], [0.21, 6.19, 14.19], [-1.6, 1.7, 14.11], [-1.49, 1.53, 16.3], [-0.03, 6.25, 16.48], [0.0, 6.23, 18.72], [-1.57, 1.56, 18.57], [0.01, 6.24, 32.94], [-2.33, 5.46, 32.81], [-1.55, 7.02, 31.21], [-0.77, 4.68, 31.21], [0.01, 6.24, 29.49], [-2.33, 5.46, 29.47], [-1.55, 7.01, 27.78], [-0.77, 4.68, 27.78], [0.01, 6.24, 26.06], [-2.33, 5.46, 26.06], [-1.55, 6.97, 24.32], [-0.73, 4.68, 24.32], [0.0, 6.24, 22.36], [-2.23, 5.39, 22.71], [-1.39, 7.51, 20.55], [-1.27, 4.85, 20.56], [-1.55, 3.12, 32.94], [-3.88, 2.35, 32.81], [-3.11, 3.9, 31.21], [-2.33, 1.57, 31.21], [-1.55, 3.12, 29.49], [-3.88, 2.34, 29.47], [-3.11, 3.9, 27.78], [-2.33, 1.56, 27.78], [-1.55, 3.12, 26.06], [-3.89, 2.34, 26.06], [-3.09, 3.9, 24.36], [-2.37, 1.56, 24.32], [-1.56, 3.12, 22.58], [-3.95, 2.25, 22.7], [-3.29, 3.6, 21.07], [-1.83, 1.39, 20.56], [-3.11, 7.79, 32.94], [0.79, 3.9, 32.81], [1.56, 5.46, 31.21], [-3.89, 6.24, 31.21], [-3.11, 7.79, 29.49], [0.79, 3.9, 29.47], [1.56, 5.46, 27.78], [-3.89, 6.24, 27.78], [-3.11, 7.79, 26.06], [0.79, 3.9, 26.06], [1.57, 5.5, 24.32], [-3.89, 6.26, 24.35], [-3.11, 7.8, 22.57], [0.85, 4.0, 22.71], [1.38, 4.96, 20.56], [-3.59, 6.05, 21.09], [-4.66, 4.68, 32.94], [-0.77, 0.79, 32.81], [0.01, 2.35, 31.21], [-5.44, 3.12, 31.21], [-4.67, 4.68, 29.49], [-0.77, 0.79, 29.47], [0.01, 2.34, 27.78], [-5.44, 3.12, 27.78], [-4.66, 4.68, 26.06], [-0.77, 0.79, 26.06], [-0.01, 2.34, 24.35], [-5.44, 3.1, 24.35], [-4.65, 4.67, 22.72], [-0.87, 0.85, 22.7], [0.18, 2.64, 21.11], [-5.74, 3.31, 21.08]], "largest_force_eV_per_A": 0.079}, "run_times": ["structure search with the learned potential PET-MAD and D3 (124 atoms): 175 s on 16 vCPUs (Intel Xeon).", "r²SCAN+rVV10 relaxation of a slab in our DFT code, 6 runs (60 to 124 atoms): 35 to 641 s each on 16 vCPUs (AMD EPYC, Intel Xeon).", "r²SCAN+rVV10 single point of a slab in our DFT code, 5 runs (60 to 124 atoms): 85 to 688 s each on 16 vCPUs (AMD EPYC, Intel Xeon)."]}